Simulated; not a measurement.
{"formula": "Ti4Nb2In2C", "space_group": "I4/mmm", "property": "Bader charges", "method": {"name": "r²SCAN, with Bader's analysis of the density", "program": "our DFT code", "known_error": "In our tests on over 100 crystals, our DFT code's and VASP's mean charges of an element differed by 0.01 e in the median, and by about 0.3 e at most, in perchlorates, where our DFT code's match a calculation with all the electrons."}, "notes": ["A Bader charge is not an oxidation state: in a salt it's usually smaller, and in an alloy it also counts how the atoms share the space.", "Our own script averages the atoms' charges, and gives any maximum of the density on a bond between two like atoms of a non-metal or metalloid to those atoms.", "Electrons between the atoms, as in an electride, count as an atom's unless the density has a maximum there."], "values": {"mean_charges_e": {"Ti": 1.1, "Nb": 0.07, "In": -1.2, "C": -2.14}, "mean_basin_volumes_Å3": {"Ti": 11.8, "Nb": 19.5, "In": 25.1, "C": 13.2}}, "structure": {"cell": {"a": 6.219, "c": 7.737}, "sites": [["Ti", "8h", 0.2456, 0.2456, 0], ["Nb", "4e", 0, 0, 0.2783], ["In", "4d", 0, 0.5, 0.25], ["C", "2a", 0, 0, 0]], "relaxed_in": "r²SCAN", "starting_structure": "a calculated one from the Alexandria database"}, "ground_state": {"method": "r²SCAN", "program": "our DFT code", "energy_above_hull_meV_per_atom": 75, "magnetic_order": "none"}, "run_times": {"this_property": ["Our DFT code, r²SCAN single point with Bader charges (9 atoms, 576 k-points): 27 s on 4 vCPUs (Intel Xeon)."]}}